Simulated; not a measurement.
{"formula": "SrLa5P6", "space_group": "C2/m", "property": "optical response and colour of a metal", "method": {"name": "r²SCAN+rVV10", "program": "dft", "known_error": "In our tests on 21 metals, its reflectance near 633 nm missed the measured one by 4 percentage points in the median, but by 19 to 28 in copper, TiN and AuAl₂, and in an earlier test by 38 in VN."}, "notes": ["The spectrum is that of independent particles, without local fields or spin–orbit coupling. The free electrons' damping isn't calculated, but taken as 0.1 eV. The transitions between bands are smeared by 0.1 eV, and their lifetimes, which would smooth peaks and dips, are left out.", "A reflectance is a flat surface's at normal incidence, and the colour is that of its mirror reflection in daylight. They and ε are means over polarisations. The film is free-standing and has that mean ε, and the sunlight is AM1.5G. The sphere is far smaller than the wavelength, and a value for a range is a mean over photon energy. The dip is the lowest clear local minimum from 390 to 750 nm, and its place is only rough.", "r²SCAN+rVV10 misplaces the f levels of La, so the transitions from or to them are unreliable.", "The lowest plasmon is taken as the first energy at which ε₁ rises through zero with an ε₂ under 2, or under 5 if that zero is sharp. The strongest peak of energy loss can lie far higher. Over 8 eV ε₁ often grazes zero, so the plasmon can be many eV wide, and another zero could have counted. Its energy hasn't been tested against measurement."], "structure": {"cell": {"a": 7.433, "b": 12.881, "c": 7.424, "beta": 109.5}, "sites": [["Sr", "2a", 0, 0, 0], ["La", "2d", 0, 0.5, 0.5], ["La", "4g", 0, 0.333, 0], ["La", "4h", 0, 0.1652, 0.5], ["P", "4i", 0.2572, 0, 0.7456], ["P", "8j", 0.2441, 0.3289, 0.7461]], "relaxed_in": "r²SCAN+rVV10", "starting_structure": "a calculated one from the Alexandria database"}, "values": {"unscreened_plasma_energy_of_free_electrons_eV": 2.4, "least_unscreened_plasma_energy_over_polarisations_eV": 2.32, "polarisation_of_plasmon_and_onset": "none, as they are those of the mean ε", "lowest_plasmon_eV": 10.58, "interband_onset_eV": null, "reflectance_percent": {"450 nm": 26, "550 nm": 27, "633 nm": 28, "650 nm": 28}, "permittivity_at_633_nm": {"ε1": 5.5, "ε2": 6.2}, "dip_in_reflectance": {"wavelength_nm": 410, "reflectance_percent": 26}, "interband_ε2": {"0.5 eV": 8.7, "0.75 eV": 5.6, "1 eV": 6.6, "1.25 eV": 7.2, "1.5 eV": 7.0, "2 eV": 6.2, "3 eV": 5.3, "5 eV": 6.4}, "colour_CIELAB": {"L*": 59, "a*": 0, "b*": 1, "C*": 2}, "sunlight_absorbed_by_an_opaque_piece_percent": 69, "daylight_through_a_10_nm_film_percent": 54, "width_of_hyperbolic_range_eV": 0.0, "absorption_of_a_small_sphere_in_water_um2_per_um3": {"400 to 700 nm": 13, "700 to 1350 nm": 8.1}, "mean_interband_ε2_from_800_to_2500_nm": 6.7}, "ground_state": {"method": "r²SCAN+rVV10", "program": "dft", "energy_above_hull_meV_per_atom": 59, "magnetic_order": "none"}, "notes_on_the_results": {"notes": ["The free electrons' plasma energy is 2.40 eV (2.5 at 16° from c, 2.3 at 36° from a and 2.3 along b). The mean ε₁ first rises through zero at 0.77 eV, but with an ε₂ of 6.9 that is too damped to count as a plasmon. The lowest zero that is sharp, or has little loss, is the plasmon at 10.58 eV.", "Up to 8 eV, the mean ε₂ of the transitions between bands has local peaks of 7.2 at 1.3 eV and 8.7 at 4.4 eV. It is already over 1 at 0.3 eV, the lowest energy that is looked at, so no onset is given. A clear window, in which it stays under 1 just above the plasmon, is looked for only where the plasmon lies under 5 eV.", "Between 0.5 and 5 eV, a small sphere of it in water absorbs with its most prominent peak at 0.71 eV, where its cross-section for each volume is 11 μm² per μm³ and ε is −2.8 + 6.9i for the polarisation that absorbs most. By 5 eV that cross-section has risen further, to 44. The sphere's plasmon needs ε₁ near −3.5 and a small ε₂.", "From 6.43 eV to 6.61 eV, ε₁ is negative for one polarisation and positive for another. But to count as hyperbolic it has to be larger in size than ε₂ in both, and no such range is 0.05 eV wide. Within that stretch it comes nearest at 6.52 eV, where ε is −0.53 + 8.1i at 32° from a and 0.43 + 7.4i at 12° from c."]}, "run_times": {"this_property": ["r²SCAN+rVV10 single point with independent-particle optics (12 atoms, 192 k-points, 205 bands, k·p interpolation between the k-points): 88 s on 16 vCPUs (AMD EPYC)."]}}